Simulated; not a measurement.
{"formula": "Mg2WO5", "space_group": "Cmcm", "property": "refractive index and optical absorption", "method": {"name": "r²SCAN by independent particles, moved to HSE06's gap, without excitons, local fields, phonons or spin–orbit coupling", "program": "dft", "known_error": "In our tests on 54 crystals with direct gaps over 1.2 eV, it missed the refractive index measured below the gap by 3% on average, while Abbe numbers were about a quarter too high, and absorption near the edge was often only half the measured."}, "notes": ["If p, d or f levels of W form a band edge, spin–orbit coupling mixes them, which can brighten a weak or forbidden transition, though not one that parity forbids, and can shrink the spread between polarisations.", "The onsets share the error of HSE06's gap. In our tests on 25 oxides of early transition metals to which it gave 2 to 4 eV, HSE06 missed the measured gap, mostly an edge of absorption, by 0.4 eV on average, and was usually too wide.", "The remaining notes are on the crystal's structure and ground state.", "The gap in r²SCAN is typically 20 to 30% too narrow, by our tests."], "values": {"refractive_index_at_long_wavelengths": 1.98, "electronic_permittivity": 3.93, "refractive_index_at_589_nm": 2.04, "refractive_index_at_589_nm_by_polarisation": {"along a": 1.97, "along b": 2.05, "along c": 2.1}, "birefringence_at_long_wavelengths": 0.115, "birefringence_at_589_nm": 0.124, "abbe_number": 24, "onset_of_direct_absorption_at_1_per_μm_eV": 4.52, "onset_above_band_gap_eV": 0.62, "onset_of_direct_absorption_at_10_per_μm_eV": 5.0, "direct_absorption_at_589_nm_per_μm": 0, "efficiency_of_an_ideal_solar_cell_0.5_μm_thick_by_direct_absorption_percent": 0.0}, "structure": {"cell": {"a": 3.805, "b": 10.061, "c": 10.003}, "sites": [["Mg", "8f", 0, 0.1425, 0.0578], ["W", "4c", 0, 0.822, 0.25], ["O", "4c", 0, 0.2836, 0.25], ["O", "8f", 0, 0.0449, 0.6242], ["O", "8f", 0, 0.2998, 0.5947]], "relaxed_in": "r²SCAN", "starting_structure": "a calculated one from the Alexandria database"}, "ground_state": {"method": "r²SCAN", "program": "dft", "energy_above_hull_meV_per_atom": 74, "magnetic_order": "none"}, "notes_on_the_results": {"notes": ["Every transition is moved up by 1.08 eV, which makes the least direct gap 4.28 eV, as in HSE06. The band gap in HSE06 is 3.90 eV, and without phonons nothing is absorbed between the two.", "The transition across r²SCAN's least direct gap, at Γ, is forbidden or nearly so: its Kane energy 2|p|²/m is under 0.01 eV. The first transition at that point whose mean Kane energy is 1 eV or more lies 1.35 eV higher.", "Some polarisation reaches 1 per μm at 4.49 eV, and at 4.73 eV all of them do, a spread of 0.23 eV. By axis, it is first reached at 4.49 eV along a, 4.55 eV along b and 4.73 eV along c.", "Up to 11 eV, the mean ε₂, smoothed, has a peak of 8.3 at 5.9 eV."]}, "run_times": {"this_property": ["HSE06 single point with band energies (16 atoms, 81 k-points, bands at 1 k-point): 72 s on 16 vCPUs (AMD EPYC).", "r²SCAN single point with independent-particle optics, 2 runs (16 atoms, 80 k-points): 9 s (1 k-point for the optics, 35 empty bands) and 2.3 min (54 empty bands) on 4 vCPUs (AMD EPYC).", "Together these used 29 vCPU-minutes."]}}